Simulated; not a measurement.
{"formula": "LaCuO2", "space_group": "R-3m", "property": "point defect", "of": {"defect": "F on O's site"}, "method": {"name": "HSE06 supercell at one k-point, with the atoms held where r²SCAN left them after a search in PBEsol, and corrected for its size", "program": "VASP 6.6.1, with our DFT code for the band gap and the permittivities, and pydefect 0.10.1 for the correction", "known_error": "Twenty donors' levels were 0.13 eV from measured ones on average, but the eight deeper than 0.1 eV were 0.3 off and the worst 1.2."}, "notes": ["Charges from +1 to −1 were calculated, in a supercell of 48 atoms whose images lie 9.8 Å apart. There, at one mean-value k-point, away from Γ, VASP relaxed nine defect structures with PBEsol, and then, with r²SCAN, the best at each charge that the defect held. A relaxation stops, often at its first step in the second functional, once it is predicted to gain under 4 meV more in the first or 8 meV in the second, and that gain is counted. One that runs out of steps may have up to 50 meV left. The size correction (after Kumagai and Oba) uses a static permittivity of 8.3 to 14.2 by axis.", "Only the nearest neighbours are listed, so longer bonds may be left out.", "The remaining notes are on the crystal's structure and ground state.", "r²SCAN binds monovalent Cu in oxides too weakly against divalent Cu and the metal, by about 0.1 eV for each Cu atom in our test against measurement. So it makes Cu₂O unstable against CuO and Cu, though the real one is stable.", "r²SCAN puts Cu's and Ag's filled d levels too high, so such a compound's gap is typically 0.8 to 1.5 eV too narrow, and can close."], "caution": "Some of these results are doubtful; see the notes after them.", "values": {"host_band_gap_eV": 3.87, "stable_charges": [1, -1], "further_charges_may_be_stable": true, "transition_levels": [{"charges": "+1/-1", "above_valence_band_eV": 2.86, "below_conduction_band_eV": 1.0}]}, "structure": {"cell": {"a": 3.853, "c": 16.889}, "sites": [["La", "3a", 0, 0, 0], ["Cu", "3b", 0, 0, 0.5], ["O", "6c", 0, 0, 0.3937]], "relaxed_in": "r²SCAN", "starting_structure": "a measured one from the Crystallography Open Database"}, "ground_state": {"method": "r²SCAN", "program": "our DFT code", "energy_above_hull_meV_per_atom": 19, "magnetic_order": "none"}, "notes_on_the_results": {"notes": ["VASP then ran HSE06 on three of the defect's structures and on the perfect cell, with the atoms held. Those are the states that were stable in r²SCAN or might become so, and the hybrid hasn't tested any other charge. The valence-band top is the perfect cell's highest level, moved by r²SCAN's step from its k-point to the true top, and the gap of 3.9 eV is HSE06's by our DFT code.", "As the Fermi level rises through the gap, the defect's charge goes from +1 to −1. (+1/−1) lies 2.86 eV above the valence-band top and 1.00 eV below the conduction-band bottom. It takes more than one electron at once, but there the charge 0 lies 0.08 eV higher, so near that a negative U isn't shown.", "Counting from the valence-band top, the study from r²SCAN's energies, in the same gap, has (+1/0) at 2.76 eV; (0/−1) at 2.76 eV.", "At a charge of +1, it has 1 Cu at 1.85 Å and 3 La at 2.61 Å, where O had 1 Cu at 1.79 Å and 3 La at 2.45 Å. At a charge of −1, it has 1 Cu at 2.42 Å, 3 La at 2.48 to 2.59 Å and 1 O at 2.91 Å, where O had 1 Cu at 1.79 Å, 3 La at 2.45 Å and 1 O at 3.02 Å, and one Cu atom has moved 1.1 Å off its site.", "Much of the conduction-band bottom lies on La, whose 4f levels r²SCAN misplaces, so the defect's levels are less sure than usual.", "HSE06 often makes so wide a gap too narrow, by a few tenths of an eV or, in the widest, by over 2 eV, so levels may lie further from one edge or both than is given, and one just inside the true gap may be missed."]}, "run_times": {"this_property": ["Our DFT code, r²SCAN single point (4 atoms, 196 k-points): 6 s on 4 vCPUs (AMD EPYC).", "Our DFT code, HSE06 single point with band energies (4 atoms, 196 k-points, bands at 1 k-point): 17 s on 16 vCPUs (AMD EPYC).", "Our DFT code, r²SCAN single point with band energies (4 atoms, 256 k-points, bands at 4 k-points): 6 s on 4 vCPUs (AMD EPYC).", "Our DFT code, r²SCAN DFPT Γ-point phonons, permittivity and Born charges with their ground state (4 atoms, 196 k-points, further k-points of its own for the field's response): 22 s on 4 vCPUs (AMD EPYC).", "pydefect, finite-size charge corrections, 10 runs: 2 to 3 s each on 4 vCPUs (AMD EPYC), summing to 24 s.", "Its runs, timed or not, include those on the perfect crystal, and the semilocal search for the defect's structures."]}}